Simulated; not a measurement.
{"formula": "Mn5FeCo4", "space_group": "P4/mmm", "property": "relaxed structure and formation energy", "method": {"name": "r²SCAN", "program": "dft", "known_error": "On magnetic metals in our tests, it missed measured formation enthalpies by 0.08 eV per atom and volumes by 2% on average. Its competing phases and elements may have used one too. Put on one zero, their energies agreed within 0.13 meV per atom in nine of ten, but about one magnetic run in fifty ended in another state."}, "notes": ["A learned potential took the relaxation's first steps, and DFT finished it. No distortion of lower symmetry was looked for, except any that an order of spins or orbitals brings, so the crystal may be unstable against one.", "The hull is built from a list of measured and predicted phases of these elements, in the same method. Most of those were relaxed by a learned potential and then loosely by DFT, which in a few left the potential's cell as it was.", "In our tests the cohesive energies of 22 transition metals missed by 0.4 eV per atom on average, and a compound carries its elements' errors in proportion.", "The states at the Fermi level are averaged over about 0.1 eV.", "A label such as Mn1 counts that element's sites, in the structure's order.", "The formation energy is relative to antiferromagnetic δ-Mn (lower in r²SCAN than its usual form), ferromagnetic bcc Fe and ferromagnetic fcc Co (lower in r²SCAN than its usual form).", "Our list of phases has no other structure of this formula, so none was compared.", "r²SCAN puts the magnetic metals Cr, Fe and Co too low in energy beside many of their compounds, so one that has been made can seem unstable, most of all where that element is among its competing phases. In our tests, the formation energies of CoSb, Co₂P, Zr₂Co, HfCo₂, FeGe, FeSi and Cr₃Si lay about 0.1 to 0.2 eV per atom above measured ones, but those of Pt's alloys with Cr or Fe (CrPt₃, FePt, FePt₃ and Fe₃Pt) lay about as far below.", "r²SCAN can give a metal moments that are too large, or that the real one lacks, and can choose the wrong order.", "r²SCAN's large moments on Mn made several metals' volumes over 5% too large in our tests."], "caution": "Some of these results are doubtful; see the notes after them.", "structure": {"cell": {"a": 2.89, "c": 14.207}, "sites": [["Mn", "1a", 0, 0, 0], ["Mn", "2g", 0, 0, 0.1969], ["Mn", "2g", 0, 0, 0.3939], ["Fe", "1d", 0.5, 0.5, 0.5], ["Co", "2h", 0.5, 0.5, 0.0978], ["Co", "2h", 0.5, 0.5, 0.2995]], "relaxed_in": "r²SCAN", "before_relaxation": {"source": "a calculated one from the Alexandria database", "space_group": "P4/mmm", "cell": {"a": 2.846, "c": 14.23}, "sites": [["Mn", "1a", 0, 0, 0], ["Mn", "2g", 0, 0, 0.2008], ["Mn", "2g", 0, 0, 0.4018], ["Fe", "1d", 0.5, 0.5, 0.5], ["Co", "2h", 0.5, 0.5, 0.1005], ["Co", "2h", 0.5, 0.5, 0.3012]]}}, "values": {"formation_energy_eV_per_atom": -0.057, "energy_above_hull_meV_per_atom": 166, "cohesive_energy_eV_per_atom": 4.03, "band_gap_eV": 0.0, "states_at_fermi_level_per_eV_per_atom": 0.65, "unenhanced_sommerfeld_coefficient_mJ_per_K2_per_mol_of_atoms": 1.54, "density_g_per_cm3": 7.92, "volume_Å3_per_atom": 11.87, "magnetic_order": "ferrimagnetic", "kind_of_order_is_decided_in_this_method": false, "net_moment_μB_per_formula_unit": 18.16, "dimensions_of_bonding": 3, "is_polar": false, "nearest_neighbours_Å": {"Mn–Co": 2.44, "Mn–Fe": 2.54}, "neighbours": {"Mn1": "8 Co at 2.47 Å and 6 Mn (2 at 2.80 and 4 at 2.89 Å)", "Mn2": "8 Co (4 at 2.48 and 4 at 2.51 Å) and 6 Mn (2 at 2.80 and 4 at 2.89 Å)", "Mn3": "4 Co at 2.44 Å, 4 Fe at 2.54 Å and 6 Mn (1 at 2.80, 4 at 2.89 and 1 at 3.01 Å)", "Fe": "8 Mn at 2.54 Å, 2 Co at 2.85 Å and 4 Fe at 2.89 Å", "Co1": "8 Mn (4 at 2.47 and 4 at 2.48 Å) and 6 Co (1 at 2.78, 1 at 2.87 and 4 at 2.89 Å)", "Co2": "8 Mn (4 at 2.44 and 4 at 2.51 Å), 1 Fe at 2.85 Å and 5 Co (1 at 2.87 and 4 at 2.89 Å)"}, "lowest_mixture_of_other_formulas": [{"formula": "Mn2Co", "space_group": "I4/mmm", "share_of_atoms": 0.667, "formation_energy_eV_per_atom": -0.227, "structure_is_from": "our own calculations"}, {"formula": "MnFe3Co4", "space_group": "P4/mmm", "share_of_atoms": 0.267, "formation_energy_eV_per_atom": -0.233, "structure_is_from": "Alexandria"}, {"formula": "MnCo2", "space_group": "Cmmm", "share_of_atoms": 0.067, "formation_energy_eV_per_atom": -0.151, "structure_is_from": "our own calculations"}], "energy_above_that_mixture_meV_per_atom": 166}, "notes_on_the_results": {"notes": ["The magnetic order is undecided, since the lowest states are too close to rank with confidence."]}, "run_times": {"relaxation_and_ground_state": ["The learned potential PET-OMat, first guess at the structure, which DFT may not use (10 atoms): 7 s on 4 vCPUs (Intel Xeon).", "r²SCAN single point, 23 runs (10 atoms, spin-polarised): from 9 s (72 k-points) to 86 s (864 k-points) on 4 vCPUs, summing to 11 min.", "r²SCAN single point, 22 runs (spin-polarised): from 11 s to 36 s (both of those: 20 atoms, 200 k-points, light settings) on 16 vCPUs, summing to 6.5 min.", "r²SCAN single point (20 atoms, 200 k-points, spin-polarised, light settings): 3 s on one H100 GPU.", "r²SCAN relaxation, 3 runs (spin-polarised): from 15 s (20 atoms, 168 k-points, 2 steps) to 29 s (20 atoms, 160 k-points, 9 steps) on 16 vCPUs, summing to 63 s.", "r²SCAN relaxation, 4 runs (10 atoms, 324 k-points, spin-polarised): from 22 s (6 steps) to 46 s (7 steps) on 4 vCPUs, summing to 2.5 min.", "r²SCAN single point, with its SCF unconverged, 12 runs (10 atoms, spin-polarised, light settings): from 3.0 min to 6.5 min (both of those: 392 k-points) on 4 vCPUs (Intel Xeon), summing to 61 min.", "r²SCAN single point, 11 runs (10 atoms, spin-polarised, light settings): from 64 s to 2.4 min (both of those: 392 k-points) on 16 vCPUs, summing to 19 min.", "r²SCAN single point (10 atoms, 392 k-points, spin-polarised, light settings): 3.0 min on 4 vCPUs (Intel Xeon).", "r²SCAN single point, 6 runs (10 atoms, spin-polarised, light settings): from 23 s (392 k-points) to 57 s (507 k-points) on one H100 GPU, summing to 3.7 min.", "r²SCAN single point with band energies (10 atoms, 864 k-points, bands at 198 k-points, spin-polarised): 33 s on 16 vCPUs (AMD EPYC).", "Together these used 12 vCPU-hours and 3.8 min of an H100."]}}